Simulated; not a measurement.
{"subject": "A step of wet etching: the Ti–O bond of Ti(OH)F₂–OTi(OH)₃, attacked in water by water, with 3 further water molecules", "context": "The cluster is a free molecule that stands for one site of TiO₂, with no lattice to hold it. A metal starts with at most four neighbours here, fewer than it has in many solids, and so may react far more easily than its film. Its levels include its uptake of water, which is taken to be fast, so they aren't like for like with a nonmetal's. It can take up only the case's own few waters, which it shares with any second metal, so it may still have too few. The etchant is met in rinses and every aqueous bath. Clusters and etchants are crossed systematically, so this needn't be a workable etch, and one step's rate isn't a film's etch rate.", "cluster_smiles": "[OH][Ti]([OH])([OH])[O:2][Ti:1]([OH])([F])[F]", "etchant_smiles": "[OH2:3]", "numbered_atoms": "1 is the centre, 2 leaves it, and 3 or an atom like it attacks. Protons on N, O, S and halogens are free to move, so the names are of the starting forms.", "total_charge": 0, "method": {"search": "A learned potential (OrbMol-v2), with a correction for the solvent that we fitted to DFT, searched at random for the complexes, intermediates and saddles, with protons passing directly or by way of the other molecules. It kept only paths on which the named etchant breaks the named bond, though a water may bind the centre too, and which leave the cluster's other bonds whole. So an attack by another of the molecules, on another bond or on a capping group may be faster. It also left out structures with a further bridge to a metal, which can be much lower. Most of that search ran on a quicker network that we taught to copy the potential, which then refined the lowest. A second search tried more of the waters on each metal, and other ways of sharing them and their protons, at the minima and saddles of the likelier paths, and a third did so again at those that then seemed to decide the barrier. DFT converged those that seemed clearly lower, and ωB97M-V chose among them. B3LYP-D4 binds each of a metal's ligands about 10 kJ/mol more weakly than ωB97M-V. That, and its liking for H₃O⁺, were then allowed for in choosing those forms, the paths and the side wells. All structures are closed shells, so no path by way of radicals, or of the solid's own electrons and holes, was searched.", "structures_and_vibrations": "B3LYP-D4 in PySCF, in a C-PCM continuum of water with SMD's radii (but at least 2 Å for metals), then converged the lowest candidates, followed each saddle downhill to both its ends by relaxations in short steps, and gave the vibrations, by differences of its forces. Its basis is def2-SVP on H to F, and def2-TZVP on heavier atoms without the main groups' f functions, with diffuse functions on N, chalcogens and halogens. Every structure, vibration and energy here is from DFT or beyond. ", "energies": "Final energies are single points by PySCF, in the def2-TZVPD basis with density fitting, in SMD's continuum of water at 25 °C, with SMD18's radii for Br and I and at least 2 Å for each metal. Elements past Kr have def2's scalar-relativistic core potentials, and there is no other relativity, no spin–orbit coupling and no counterpoise correction. The second continuum is C-PCM, with 1.2 times the van der Waals radii (1.32 Å for H, and at least 2.4 Å for metals) and no surface tensions. The values in a vacuum are on the same structures. There most ions with two or more negative charges don't bind their last electrons, which only the basis holds in. CCSD(T) is a composite estimate of its basis limit in a vacuum, with ωB97M-V's solvation energy added: Hartree–Fock in quadruple zeta, MP2's correlation extrapolated from triple and quadruple zeta (both by PySCF), and Psi4's DLPNO-CCSD(T) less its local MP2 in triple zeta, with its normal cut-offs, but for a tight one on pairs and looser ones on triples. The bases are jun-cc-pV(n+d)Z for H, B to F and Al to Cl, cc-pwCVnZ for the d block, and aug-cc-pwCVnZ less its highest diffuse shell for the heavier p block, with core potentials from Cu on. The d block's outer cores and the heavier p block's d shells are correlated, and other cores are frozen. On 14 small reactions of ours, the local approximation was 0.014 eV (0.6% of their mean size) from canonical CCSD(T) on average, and at most 0.04 eV (3%), and bound every complex a little too weakly.", "charges_and_bond_orders": "Charges, Wiberg's bond orders (both in intrinsic atomic orbitals) and frontier levels are ωB97M-V's in SMD. Atoms are numbered by their lines in that point's own structure, and angles are in degrees.", "free_energies": "A free energy adds to each method's energy the zero-point and thermal terms of a rigid rotor and harmonic oscillator, with Grimme's free-rotor entropy for soft modes, at 1 mol/L. Each state is the lowest arrangement that was found for it, with no symmetry number or entropy of conformers, so values are for one bond. Changes of conformer and of hydrogen bonds, the moves of protons away from an intermediate's centre or within the reactants' and products' complexes, and a metal's uptake of water are all taken to be fast.", "barriers_and_rates": "The barrier is the largest rise in free energy along the path, from the separate reactants, their complex, or any intermediate that is reached before that rise's top. B3LYP-D4, with estimated thermal terms, judges which minima off the path are so reached. But where such a minimum seemed deep enough to raise the barrier, and its way in lay within about 30 kJ/mol of that top, ωB97M-V at 25 °C settles it for all methods. Every method's barrier is along the path that is lowest by ωB97M-V, which needn't be its own lowest. Rates are Eyring's, with no tunnelling or recrossing. The continuum is that of pure water at 25 °C at every temperature, which is a rough stand-in for a hot or concentrated bath, and its own entropy is counted in the energy. Bringing molecules together costs a gas's entropy here, so a barrier from the separate reactants probably grows too fast with temperature, by roughly 15 kJ/mol in 100 K, and these rates give no reliable activation energy."}, "known_errors": "These calculations missed their check against measurements, in every method. On 31 measured rates of molecules in water, ωB97M-V's barriers are 13 kJ/mol (17%) off on average, which is over a hundredfold in rate. It orders 49 of 53 clearly different pairs of molecules' rates rightly, but its differences are about as far off as the measured ones are large. Against 19 etch rates of Si, Ge and their compounds, each taken as one site's barrier, it's 27 kJ/mol (30%) off, and orders only 16 of 21 clear pairs rightly, so it doesn't predict selectivities. Its 22 activation energies are 30 kJ/mol (51%) too low on average. No molecule tested an oxidation, fluoride's attack on Si, or any bond of Si or Ge but Si–O, and nothing tested HfO₂, ZrO₂, a low-k film or any III–V compound but AlN. For metals, ωB97M-V's barriers are 15 kJ/mol (29%) too low on average for eight exchanges on dissolved Al and Ga. Against nine etch rates of metals' oxides they are 44 (54%) too low, and order only 8 of 14 clear pairs rightly. In our own tests, three new searches in place of the one, with an earlier and less thorough way of following them up, moved 102 barriers by 4 kJ/mol (6%) on average, 13 of them by over 10, and by at most 26. Converging and vibrating the structures again in a triple-zeta basis on every atom moved 21 smaller cases' barriers by 1.2 kJ/mol (1.4%) on average, and by at most 4. The forces leave out the grid's response. Adding it, on a finer grid, moved 34 structures' free energies by 0.3 kJ/mol on average (0.4% of a typical barrier), and by at most 3.", "separate_reactants": {"about": "The zero of every level is the cluster alone at 1 mol/L, and the etchant together with its waters at 13.8 mol/L, which is pure water's 55.3 shared among such clusters, each in the continuum. Its metal has taken up no more water there, so the other levels include any that it then binds.", "cluster": {"centre": "Ti6", "centre's_charge": 1.63, "centre's_neighbours": [{"atoms": "Ti6–O5", "group": "O(Ti), which leaves", "length_ang": 1.766, "bond_order": 1.11, "charge": -0.73, "hydrogen_bonds_accepted": 0}, {"atoms": "Ti6–O7", "group": "OH", "length_ang": 1.796, "bond_order": 1.04, "charge": -0.77, "hydrogen_bonds_accepted": 0, "angle_from_the_leaving_atom": 105}, {"atoms": "Ti6–F8", "group": "F", "length_ang": 1.804, "bond_order": 0.77, "charge": -0.52, "hydrogen_bonds_accepted": 0, "angle_from_the_leaving_atom": 111}, {"atoms": "Ti6–F9", "group": "F", "length_ang": 1.804, "bond_order": 0.77, "charge": -0.52, "hydrogen_bonds_accepted": 0, "angle_from_the_leaving_atom": 110}], "highest_filled_eV": -11.644, "lowest_empty_eV": 0.278}, "etchant_with_its_waters": {"molecules": "4 H₂O", "highest_filled_eV": -11.552}}, "mechanism": "hydrolysis, in which the metal's uptake of water isn't counted as a step of its own", "lowest_path_found": [{"point": "the reactants' complex", "molecules": "Ti₂H₁₂O₉F₂", "free_energy_at_25_C_kJ_per_mol": {"ωB97M-V": -28.1, "PBE0-D3(BJ)": -5.3, "r²SCAN-D4": -29.3, "LC-ωPBE-D3(BJ)": -15.8, "ωB97M-V in C-PCM": -41.7}, "energy_without_thermal_terms_by_ωB97M-V_kJ_per_mol": -92.4, "centre": "Ti6", "centre's_charge": 1.52, "centre's_neighbours": [{"atoms": "Ti6–O5", "group": "O(Ti), which leaves", "length_ang": 1.757, "bond_order": 1.23, "charge": -0.71, "hydrogen_bonds_accepted": 0}, {"atoms": "Ti6–O7", "group": "OH", "length_ang": 1.902, "bond_order": 0.75, "charge": -0.82, "hydrogen_bonds_accepted": 1, "angle_from_the_leaving_atom": 96}, {"atoms": "Ti6–F8", "group": "F", "length_ang": 1.872, "bond_order": 0.64, "charge": -0.59, "hydrogen_bonds_accepted": 0, "angle_from_the_leaving_atom": 102}, {"atoms": "Ti6–F9", "group": "F", "length_ang": 1.844, "bond_order": 0.71, "charge": -0.55, "hydrogen_bonds_accepted": 0, "angle_from_the_leaving_atom": 101}, {"atoms": "Ti6–O11", "group": "OH₂", "length_ang": 2.204, "bond_order": 0.28, "charge": -0.74, "hydrogen_bonds_accepted": 0, "angle_from_the_leaving_atom": 90}, {"atoms": "Ti6–O13", "group": "OH₂", "length_ang": 2.305, "bond_order": 0.21, "charge": -0.73, "hydrogen_bonds_accepted": 0, "angle_from_the_leaving_atom": 171}]}, {"point": "saddle 1", "what": "Between the two ends of its descents, Ti6–O5 breaks.", "unstable_mode_per_cm": "92i", "that_mode_mostly_changes": ["O5–Ti6"], "free_energy_at_25_C_kJ_per_mol": {"ωB97M-V": 12.8, "PBE0-D3(BJ)": 25.8, "r²SCAN-D4": 14.5, "LC-ωPBE-D3(BJ)": 15.6, "ωB97M-V in C-PCM": 18.9}, "energy_without_thermal_terms_by_ωB97M-V_kJ_per_mol": -53.2, "centre": "Ti6", "centre's_charge": 1.47, "centre's_neighbours": [{"atoms": "Ti6–O5", "group": "OH(Ti), which leaves", "length_ang": 3.105, "bond_order": 0.04, "charge": -0.79, "hydrogen_bonds_accepted": 0}, {"atoms": "Ti6–O7", "group": "OH₂", "length_ang": 2.109, "bond_order": 0.35, "charge": -0.72, "hydrogen_bonds_accepted": 0, "angle_from_the_leaving_atom": 88}, {"atoms": "Ti6–F8", "group": "F", "length_ang": 1.882, "bond_order": 0.59, "charge": -0.57, "hydrogen_bonds_accepted": 1, "angle_from_the_leaving_atom": 75}, {"atoms": "Ti6–F9", "group": "F", "length_ang": 1.864, "bond_order": 0.64, "charge": -0.59, "hydrogen_bonds_accepted": 0, "angle_from_the_leaving_atom": 67}, {"atoms": "Ti6–O11", "group": "O", "length_ang": 1.641, "bond_order": 1.92, "charge": -0.69, "hydrogen_bonds_accepted": 0, "angle_from_the_leaving_atom": 172}, {"atoms": "Ti6–O12", "group": "OH₂", "length_ang": 2.111, "bond_order": 0.34, "charge": -0.73, "hydrogen_bonds_accepted": 0, "angle_from_the_leaving_atom": 77}]}, {"point": "the products' complex", "molecules": "TiH₆O₄F₂ + TiH₆O₅", "free_energy_at_25_C_kJ_per_mol": {"ωB97M-V": -5.5, "PBE0-D3(BJ)": 11.6, "r²SCAN-D4": -3.5, "LC-ωPBE-D3(BJ)": -0.1, "ωB97M-V in C-PCM": -13.4}, "energy_without_thermal_terms_by_ωB97M-V_kJ_per_mol": -65.0, "centre": "Ti6", "centre's_charge": 1.48, "centre's_neighbours": [{"atoms": "Ti6–O5", "group": "OH(Ti), which leaves", "length_ang": 6.142, "bond_order": 0, "charge": -0.81, "hydrogen_bonds_accepted": 0}, {"atoms": "Ti6–O7", "group": "O", "length_ang": 1.668, "bond_order": 1.75, "charge": -0.7, "hydrogen_bonds_accepted": 1}, {"atoms": "Ti6–F8", "group": "F", "length_ang": 1.859, "bond_order": 0.66, "charge": -0.58, "hydrogen_bonds_accepted": 0}, {"atoms": "Ti6–F9", "group": "F", "length_ang": 1.858, "bond_order": 0.67, "charge": -0.58, "hydrogen_bonds_accepted": 0}, {"atoms": "Ti6–O10", "group": "OH₂", "length_ang": 2.15, "bond_order": 0.31, "charge": -0.74, "hydrogen_bonds_accepted": 0}, {"atoms": "Ti6–O11", "group": "OH₂", "length_ang": 2.107, "bond_order": 0.35, "charge": -0.71, "hydrogen_bonds_accepted": 0}, {"atoms": "Ti6–O12", "group": "OH₂", "length_ang": 2.451, "bond_order": 0.14, "charge": -0.76, "hydrogen_bonds_accepted": 0}]}], "barrier": {"at_25_C_kJ_per_mol": {"ωB97M-V": 41.0, "PBE0-D3(BJ)": 31.2, "r²SCAN-D4": 43.7, "LC-ωPBE-D3(BJ)": 31.4, "ωB97M-V in C-PCM": 60.6}, "range_over_the_methods_kJ_per_mol": 29.4, "that_range_as_percent_of_ωB97M-V's_barrier": 72, "by_ωB97M-V_it_runs": "from the reactants' complex to saddle 1", "its_parts_by_ωB97M-V_kJ_per_mol": {"energy_in_a_vacuum": 58.0, "the_continuum": -18.8, "zero_point_energy": -0.3, "thermal_enthalpy": -3.6, "minus_T_times_entropy": 5.7}, "the_same_rise_by_the_structures'_B3LYP-D4_kJ_per_mol": 17.4}, "rates": [{"celsius": 25, "barrier_by_ωB97M-V_kJ_per_mol": 41.0, "log10_of_the_rate_per_second_in_pure_water": {"ωB97M-V": 5.6, "PBE0-D3(BJ)": 7.3, "r²SCAN-D4": 5.1, "LC-ωPBE-D3(BJ)": 7.3, "ωB97M-V in C-PCM": 2.2}}, {"celsius": 80, "barrier_by_ωB97M-V_kJ_per_mol": 42.4, "log10_of_the_rate_per_second_in_pure_water": {"ωB97M-V": 6.6, "PBE0-D3(BJ)": 7.5, "r²SCAN-D4": 6.2, "LC-ωPBE-D3(BJ)": 8.0, "ωB97M-V in C-PCM": 3.7}}, {"celsius": 160, "barrier_by_ωB97M-V_kJ_per_mol": 44.7, "log10_of_the_rate_per_second_in_pure_water": {"ωB97M-V": 7.6, "PBE0-D3(BJ)": 6.7, "r²SCAN-D4": 7.2, "LC-ωPBE-D3(BJ)": 7.9, "ωB97M-V in C-PCM": 5.2}}], "net_reaction": {"about": "That bond's reaction with the neutral reagent, between separate molecules in the continuum with no explicit water, each at 1 mol/L but for water, which is pure. Against eight measured equilibria, ωB97M-V's net reactions are 28 kJ/mol (109%) too favourable for the four in which HF replaces a borate's OH, and 6 (47%) off on average for the rest.", "smiles": "O + [OH][Ti]([OH])([OH])[O][Ti]([OH])([F])[F] >> [OH][Ti]([OH])([F])[F] + [OH][Ti]([OH])([OH])[OH]", "free_energy_at_25_C_kJ_per_mol": {"ωB97M-V": 10.7, "PBE0-D3(BJ)": 14.0, "r²SCAN-D4": 13.7, "LC-ωPBE-D3(BJ)": 11.8, "CCSD(T)": 20.6, "ωB97M-V in C-PCM": 7.4}, "energy_without_thermal_terms_by_ωB97M-V_kJ_per_mol": 45.4}, "starts_in_the_search": 12000, "series": ["M(OH)F₂–OM(OH)₃, in which what changes is the element M", "Ti(OH)F₂–OTi(OH)₃ with each etchant"], "structures_ang": {"the separate cluster": ["O -1.329 0.663 -0.876", "Ti 0.437 0.256 -1.045", "O 1.435 1.741 -1.261", "O 0.717 -0.913 -2.389", "O 0.864 -0.545 0.577", "Ti 0.050 -0.851 2.113", "O -1.628 -0.264 1.860", "F 0.044 -2.614 2.494", "F 0.844 0.078 3.441", "H -2.013 0.454 -1.534", "H 1.149 2.666 -1.187", "H 1.280 -0.780 -3.170", "H -1.849 0.110 0.977"], "the reactants' complex": ["O 2.749 2.132 -0.350", "Ti 1.579 0.732 -0.618", "O 2.565 -0.145 -1.908", "O 1.968 -0.333 0.891", "O -0.079 -0.192 -0.942", "Ti -1.471 -0.980 -0.215", "O -1.874 0.422 1.005", "F -1.283 -2.738 -0.831", "F -2.779 -0.587 -1.454", "O 0.223 1.979 0.654", "O -0.187 -1.741 1.406", "O 0.679 2.088 -2.177", "O -3.085 -2.084 1.004", "H 2.548 3.038 -0.073", "H 2.259 -0.992 -2.268", "H 2.526 0.024 1.599", "H -2.292 0.303 1.870", "H 0.621 2.284 1.483", "H -0.599 1.464 0.906", "H 0.691 -1.257 1.331", "H 0.021 -2.683 1.297", "H 1.323 2.553 -2.734", "H 0.080 1.631 -2.789", "H -3.192 -1.866 1.943", "H -2.993 -3.050 0.969"], "saddle 1": ["O -1.418 -3.168 -0.019", "Ti -0.629 -1.529 -0.051", "O -2.594 -0.700 0.443", "O -2.448 1.940 0.333", "O -0.135 -0.563 1.423", "Ti 1.771 1.676 0.426", "O 0.988 1.362 -1.507", "F 0.144 2.559 0.769", "F 2.064 1.205 2.205", "O -0.786 -0.554 -1.656", "O 2.883 2.839 0.107", "O 2.811 -0.084 -0.097", "O 1.149 -2.043 -0.400", "H 0.287 0.643 -1.617", "H -2.606 0.303 0.424", "H -1.512 2.183 0.517", "H -1.431 -3.780 0.735", "H 1.643 1.220 -2.209", "H -1.660 -0.196 -1.881", "H -3.331 -0.999 -0.112", "H -2.972 2.419 0.992", "H 3.517 -0.352 0.513", "H 0.693 -0.704 1.909", "H 1.348 -2.777 -1.002", "H 2.225 -0.899 -0.242"], "the products' complex": ["O 1.887 0.148 1.433", "Ti 1.864 -1.464 -0.060", "O 0.188 -1.864 0.700", "O 1.896 -0.042 -1.263", "O 3.346 -1.990 0.901", "Ti -1.288 1.988 0.242", "O 0.191 2.104 1.003", "F -2.526 2.371 1.574", "F -1.456 3.612 -0.645", "O -1.719 -0.057 0.751", "O -0.486 1.086 -1.485", "O -3.237 1.465 -1.148", "O 1.855 -2.812 -1.290", "H 1.235 0.901 1.301", "H -0.234 -2.687 0.406", "H 2.526 0.690 -1.157", "H 3.752 -2.845 0.690", "H -0.972 -0.731 0.741", "H -2.176 -0.163 1.599", "H 0.408 0.635 -1.437", "H -1.066 0.555 -2.052", "H -3.796 0.768 -0.769", "H -3.831 2.221 -1.276", "H 1.817 -0.123 2.361", "H 1.823 -3.767 -1.122"]}, "run_times": ["search by a learned potential (OrbMol-v2) plus a model of solvation (25 atoms): 828 s on 32 vCPUs (Intel Xeon).", "convergence of saddles, with the descents to their ends, by B3LYP-D4 in C-PCM water, in PySCF, 3 runs (25 atoms): 594 to 791 s each on 16 vCPUs (AMD EPYC, Intel Xeon).", "relaxation of the lowest candidates by B3LYP-D4 in C-PCM water, in PySCF, 5 runs (25 atoms): 134 to 805 s each on 16 vCPUs (AMD EPYC, Intel Xeon).", "search by a learned potential (OrbMol-v2) plus a model of solvation, 5 runs (12 to 25 atoms): 127 to 653 s each on 16 vCPUs (AMD EPYC, Intel Xeon).", "vibrations by B3LYP-D4 in C-PCM water, in PySCF, 4 runs (25 atoms): 539 to 1,096 s each on 32 vCPUs (AMD EPYC, Intel Xeon).", "def2-TZVPD single points in PySCF, in four functionals in SMD water, and in ωB97M-V also in C-PCM and a vacuum, 8 runs (25 atoms): 650 to 1,033 s each on 8 vCPUs (AMD EPYC, Intel Xeon).", "relaxation of the lowest candidates by B3LYP-D4 in C-PCM water, in PySCF (13 atoms): 466 s on 8 vCPUs (AMD EPYC).", "vibrations by B3LYP-D4 in C-PCM water, in PySCF (13 atoms): 248 s on 16 vCPUs (AMD EPYC).", "relaxation of the lowest candidates by B3LYP-D4 in C-PCM water, in PySCF, 4 runs (3 to 12 atoms): 17 to 244 s each on 4 vCPUs (AMD EPYC).", "vibrations by B3LYP-D4 in C-PCM water, in PySCF, 4 runs (3 to 12 atoms): 7 to 235 s each on 4 vCPUs (AMD EPYC, Intel Xeon).", "search by a learned potential (OrbMol-v2) plus a model of solvation, 3 runs (3 to 9 atoms): 10 to 205 s each on 4 vCPUs (AMD EPYC, Intel Xeon).", "def2-TZVPD single points in PySCF, in four functionals in SMD water, and in ωB97M-V also in C-PCM and a vacuum, 5 runs (3 to 13 atoms): 18 to 519 s each on 4 vCPUs (AMD EPYC)."]}